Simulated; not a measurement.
{"title": "First ligand exchange, on hydroxylated hexagonal La₂O₃(0001), with 10.0 OH per nm²: Ta(NtBu)(NEt₂)₃ binds at O–H and loses NEt₂ as HNEt₂", "sort": "first ligand exchange", "process": "Steps of this sort occur in a precursor's half-cycle of atomic layer deposition. These molecules and this surface are one of many combinations that were calculated for comparison, and need not be a working process.", "equation": "O–H* + Ta(NtBu)(NEt₂)₃ → O–Ta(NtBu)(NEt₂)₂* + HNEt₂", "notation": "A star marks what is bound to the surface. NtBu is tert-butylimido and NEt₂ is diethylamido.", "surface": "hydroxylated hexagonal La₂O₃(0001), with 10.0 OH per nm²", "molecules": ["Ta(NtBu)(NEt₂)₃, (tert-butylimido)tris(diethylamido)tantalum (TBTDET)", "HNEt₂, diethylamine"], "series": [{"series": "on several surfaces: Ta(NtBu)(NEt₂)₃ binds at X–H and loses NEt₂ as HNEt₂", "what_changes": "the surface", "here": "hydroxylated hexagonal La₂O₃(0001), with 10.0 OH per nm²"}, {"series": "on hydroxylated hexagonal La₂O₃(0001), with 10.0 OH per nm²: Ta(NtBu)(NEt₂)₃ loses one NEt₂ after another, the first as it arrives from the gas", "what_changes": "the number of ligands already lost", "here": 0}], "method": {"slab": "The slab was cut from the bulk crystal, with 2 layers of five planes, of which the lowest is held. Water was split on it, at places that were sought with the learned potential PET-MAD and ranked in r²SCAN+rVV10. Its top layer is an oxyhydroxide, with one OH in twelve buried. Its back is bare and relaxed. The cell has r²SCAN+rVV10's own lattice constants. The ending has many forms. This is the lowest that a search found in this cell, and an adsorbate may bring about a lower one. For this record DFT relaxed all but the 45 held atoms of the slab's 108 (La₃₆H₁₂O₆₀), in a periodic cell of 11.79 by 11.79 Å at 120° (1.20 nm²) that is 32.5 Å high.", "dft": "Plane-wave PAW DFT in our DFT code, with a cutoff of 540 eV (around which the plane waves fade out), the Γ point alone, Gaussian smearing of 0.01 eV and a dipole correction. Each gas is one molecule in a box, at the same cutoff. Structures were converged on r²SCAN+rVV10's own forces, to 0.03 eV/Å unless a doubt says otherwise, by our optimiser, in which a learned potential only chooses the next point. Each energy is then a single point with a search for lower electronic states, magnetic ones included. The values in HSE06-D3(BJ), rev-vdW-DF2, RPBE and ωB97M-V are such single points on r²SCAN+rVV10's structures, and not those methods' own minima or saddles. RPBE has no dispersion term, so can put a state that dispersion binds, as it does a large adsorbed molecule, far too high.", "search": "Paths were searched with the potential PET-MAD (PET-MAD-S 1.6, learned from r²SCAN without spin), with D3(BJ) added. From 32 choices of reacting atoms it relaxed 297 poses with the bonds half made, tried to climb from 35 of them to saddles, and drove the bonds from 20 other starts, and found 46 paths, repeats included. The choices were of these sorts: at an OH bonded to two La, with that group's own hydrogen; at an OH bonded to three La, with that group's own hydrogen; at an OH bonded to three La, with the proton of a neighbour, an OH bonded to two La; at an OH bonded to two La, with the proton of a neighbour, an OH bonded to three La; at an OH bonded to three La, with that group's own hydrogen, from a start that also touches an OH bonded to three La. A second learned potential made 192 further searches for saddles and relaxed 200 poses of the adsorbed gas. 10 of the lowest paths were then tried in DFT. The record gives one that runs downhill from the gas if there is one, and otherwise the lowest, preferring those without side reactions. Each saddle has a negative curvature in DFT, and was followed down on both sides. A lower path, or another reaction altogether, may exist. Any barrier between the gas and the path's start wasn't searched for in DFT.", "zero_point_terms": "They are harmonic, from the vibrations of 19 atoms at and around the reacting bonds, with all the others held. Each is for r²SCAN+rVV10's own states, and needn't suit a method whose value is between others. None is given for a value whose free molecule isn't wholly among those atoms.", "warnings": "The optimiser's points go through the program's interface for dynamics, which can warn of a trajectory's energy whenever the search jumps to an unrelated structure. A real change of electronic state at a given structure shows against its single point, and is then listed as a doubt."}, "known_errors": ["This sort of step missed our check against measurements. Against 4 measured apparent activation energies, of silanes with silica's OH and of water with Al–CH₃, with zero-point terms added, r²SCAN+rVV10 was off by 0.27 eV on average (31% of their mean size), and too low in 2. On the same structures the error was 0.26 eV (30%) in HSE06-D3(BJ), 0.28 eV (33%) in rev-vdW-DF2, 0.48 eV (56%) in RPBE. Of 5 differences over 0.3 eV between those cases, r²SCAN+rVV10 had the right sign in 3, and was off by 0.45 eV (55%) on average. One reference was measured in supercritical CO₂, and one is our slope through two measured rates. No barrier of a metal precursor, or on a nitride, was checked. As a rough test of energies, one molecule's ligand exchanges in r²SCAN+rVV10 released this share of a whole cycle's measured heat, which includes the film's condensation: 72% for Al₂O₃.", "In 97 random steps of this kind, searched with one potential, a second search with twice the tries found a path more than 0.1 eV lower, or one with no barrier, in 16, where barriers averaged 0.9 eV. Three slower ones hadn't ended, and neither search can find a mechanism that wasn't among its routes.", "On our structures, mostly of non-metals, VASP's single points repeated 133 of r²SCAN+rVV10's barriers to 0.008 eV on average (1% of their mean size), and 159 reaction energies to 0.012 eV (1%). A finer k-mesh moved such values by under 0.01 eV on average (under 1%), and by 0.17 eV at most.", "Energies are electronic ones, extrapolated to no smearing, with no zero-point, thermal or entropy terms and no spin–orbit coupling. They hold for this slab and coverage, and the slab's size wasn't varied for this case."], "doubts": ["Some of these results are doubtful; see the notes after them."], "reacting_bonds": {"site_and_mechanism": "at an OH bonded to two La, with the proton of a neighbour, an OH bonded to three La", "bonds_to_form": ["H98–N126", "Ta109–O101"], "bonds_to_break": ["O89–H98"], "pairs_that_the_search_drew_together": ["H104–O89"], "bonds_free_to_break_or_stay": ["Ta109–N126", "O101–H104"]}, "outcome": "One saddle was found on the path.", "values": [{"quantity": "barrier", "definition": "The energy of the saddle less that of the path's start.", "eV": {"r²SCAN+rVV10": 0.32, "HSE06-D3(BJ)": 0.36, "rev-vdW-DF2": 0.25, "RPBE": 0.3, "ωB97M-V": 0.47}, "agreement": "The slab's 4 methods with dispersion span 0.22 eV, or 69% of r²SCAN+rVV10's value.", "zero_point_term_to_add_eV": {"r²SCAN+rVV10": -0.08}}, {"quantity": "saddle's energy from the gas", "definition": "The energy of the saddle less that of the reactants apart. It's negative where the saddle lies below the gas's level.", "eV": {"r²SCAN+rVV10": -1.28, "HSE06-D3(BJ)": -1.54, "rev-vdW-DF2": -0.87, "RPBE": 2.32, "ωB97M-V": -1.22}, "agreement": "The slab's 4 methods with dispersion agree on the sign, and span 0.67 eV, or 52% of r²SCAN+rVV10's value. RPBE, without dispersion, has the opposite sign to r²SCAN+rVV10."}, {"quantity": "reverse barrier", "definition": "The energy of the saddle less that of the path's end.", "eV": {"r²SCAN+rVV10": 0.17, "HSE06-D3(BJ)": 0.16, "rev-vdW-DF2": 0.22, "RPBE": 0.43, "ωB97M-V": 0.2}, "agreement": "The slab's 4 methods with dispersion span 0.06 eV, or 35% of r²SCAN+rVV10's value.", "zero_point_term_to_add_eV": {"r²SCAN+rVV10": -0.14}}, {"quantity": "largest rise", "definition": "Each method's own largest rise from one state to a later one, between the reactants and the products, among the states that it calculated. In r²SCAN+rVV10 it's from the path's start to the saddle.", "eV": {"r²SCAN+rVV10": 0.32, "HSE06-D3(BJ)": 0.36, "rev-vdW-DF2": 0.25, "RPBE": 2.32, "ωB97M-V": 0.47}, "agreement": "The slab's 4 methods with dispersion span 0.22 eV, or 69% of r²SCAN+rVV10's value.", "zero_point_term_to_add_eV": {"r²SCAN+rVV10": -0.08}}, {"quantity": "adsorption energy", "definition": "The energy of the path's start less that of the reactants apart. It's negative where the gas binds, before it reacts. Only places near the reacting sites were searched.", "eV": {"r²SCAN+rVV10": -1.6, "HSE06-D3(BJ)": -1.91, "rev-vdW-DF2": -1.12, "RPBE": 2.02, "ωB97M-V": -1.7}, "agreement": "The slab's 4 methods with dispersion agree on the sign, and span 0.79 eV, or 49% of r²SCAN+rVV10's value. RPBE, without dispersion, has the opposite sign to r²SCAN+rVV10."}, {"quantity": "reaction energy", "definition": "The energy of the products apart less that of the reactants apart. It's negative where the step releases energy. The surface after was relaxed from this path's end, and may not be in its lowest form.", "eV": {"r²SCAN+rVV10": -2.0, "HSE06-D3(BJ)": -2.41, "rev-vdW-DF2": -1.71, "RPBE": -0.18, "ωB97M-V": -2.08}, "agreement": "The slab's 4 methods with dispersion agree on the sign, and span 0.70 eV, or 35% of r²SCAN+rVV10's value. RPBE, without dispersion, has the same sign as r²SCAN+rVV10."}, {"quantity": "reaction energy to the lowest product found", "definition": "The same equation's energy, to the lowest product of a separate search over sites and conformers, which a learned potential proposed and DFT relaxed. No path to that product was calculated. This case's series take this value. Its route or site, before it relaxed: at an OH bonded to two La, with the proton of a neighbour, an OH bonded to three La. In it O93 is bonded to Ta109, La74 and La78; O101 is bonded to H104, Ta109, La80 and La78; Ta109 is bonded to N114, O93, N156, N141 and O101.", "eV": {"r²SCAN+rVV10": -2.27, "HSE06-D3(BJ)": -2.62, "rev-vdW-DF2": -1.93, "RPBE": -0.28, "ωB97M-V": -2.33}, "agreement": "The slab's 4 methods with dispersion agree on the sign, and span 0.69 eV, or 30% of r²SCAN+rVV10's value. RPBE, without dispersion, has the same sign as r²SCAN+rVV10."}, {"quantity": "reaction energy before anything leaves", "definition": "The energy of the path's end less that of the reactants apart.", "eV": {"r²SCAN+rVV10": -1.45, "HSE06-D3(BJ)": -1.7, "rev-vdW-DF2": -1.09, "RPBE": 1.89, "ωB97M-V": -1.42}, "agreement": "The slab's 4 methods with dispersion agree on the sign, and span 0.61 eV, or 42% of r²SCAN+rVV10's value. RPBE, without dispersion, has the opposite sign to r²SCAN+rVV10."}, {"quantity": "desorption energy of what leaves", "definition": "The energy of the products apart less that of the path's end. It includes the surface's relaxation afterwards, and no barrier to it was searched for.", "eV": {"r²SCAN+rVV10": -0.55, "HSE06-D3(BJ)": -0.71, "rev-vdW-DF2": -0.62, "RPBE": -2.07, "ωB97M-V": -0.66}, "agreement": "The slab's 4 methods with dispersion agree on the sign, and span 0.16 eV, or 29% of r²SCAN+rVV10's value. RPBE, without dispersion, has the same sign as r²SCAN+rVV10."}], "rate_constants": {"about": "log₁₀ of rates in s⁻¹ over one saddle at one site, by harmonic transition-state theory. Each takes its method's energies, and r²SCAN+rVV10's quantum vibrations of the atoms that the zero-point terms cover, with those under 50 cm⁻¹ raised to that. The spread is that of the methods with dispersion. It isn't the whole error, since tunnelling, other paths, anharmonic motion and the other atoms' entropy are left out. None is given where a barrier is too low for the theory, or from a molecule that the method binds by under 3kT. They haven't been checked against measurements, and aren't rates of growth or etching.", "tables": [{"of": "From the path's start over the saddle. The molecule can desorb instead, so this doesn't rank gases by how readily they react.", "rates": [{"celsius": 100, "log10_per_second": {"r²SCAN+rVV10": 9.5, "HSE06-D3(BJ)": 8.8, "rev-vdW-DF2": 10.3, "RPBE": null, "ωB97M-V": 7.4}, "spread_in_decades": 2.9}, {"celsius": 200, "log10_per_second": {"r²SCAN+rVV10": 10.2, "HSE06-D3(BJ)": 9.6, "rev-vdW-DF2": 10.8, "RPBE": null, "ωB97M-V": 8.5}, "spread_in_decades": 2.3}, {"celsius": 300, "log10_per_second": {"r²SCAN+rVV10": 10.6, "HSE06-D3(BJ)": 10.2, "rev-vdW-DF2": 11.1, "RPBE": null, "ωB97M-V": 9.2}, "spread_in_decades": 1.9}, {"celsius": 400, "log10_per_second": {"r²SCAN+rVV10": 10.9, "HSE06-D3(BJ)": 10.5, "rev-vdW-DF2": 11.4, "RPBE": null, "ωB97M-V": 9.7}, "spread_in_decades": 1.7}]}]}, "states": {"about": "All of these are r²SCAN+rVV10's, unless a key names another method. An atom's number is its place in the cell, and a bonded neighbour is any atom within about 1.3 times the sum of the covalent radii, which at a saddle can be a mere contact. Energies count from the surface before the step, with any arriving gas far away. An imaginary wavenumber is from DFT's curvature along a direction that the optimiser's model gave, so its size is a lower limit. Stiff vibrations are the harmonic ones above 1300 cm⁻¹, of the atoms around the reacting bonds alone. A slab's gap and edges are those of the whole thin slab at its k-points, surface states and underside included, so they aren't the material's own. Where a molecule has no bound empty level, its LUMO is a state of its box. The dipole is the whole cell's, and is positive where its positive end is on top.", "in_order": [{"state": "the surface before the step", "is": "a minimum", "lengths_Å": {"O89–H98": 0.96, "H104–O89": 2.55, "O101–H104": 0.96}, "stiff_vibrations_per_cm": [3810, 3828], "bonded_neighbours_Å": {"O89": "H98 0.96, La75 2.41, La77 2.66, La80 2.69", "H98": "O89 0.96", "O101": "H104 0.96, La80 2.48, La78 2.50", "H104": "O101 0.96"}, "bader_charges_e": {"O89": -1.32, "H98": 0.55, "O101": -1.28, "H104": 0.52}, "gap_eV": {"r²SCAN+rVV10": 3.76, "HSE06-D3(BJ)": 4.39}, "band_edges_from_the_vacuum_eV": {"r²SCAN+rVV10": {"highest_filled": -4.61, "lowest_empty": -0.85}, "HSE06-D3(BJ)": {"highest_filled": -5.22, "lowest_empty": -0.83}}, "dipole_e_Å": 0.69}, {"state": "the arriving gas", "is": "a molecule of TaC₁₆H₃₉N₄", "lengths_Å": {"Ta109–N126": 1.98}, "bonded_neighbours_Å": {"Ta109": "N114 1.78, N126 1.98, N141 2.00, N156 2.02", "N126": "C125 1.46, C127 1.46, Ta109 1.98"}, "bader_charges_e": {"Ta109": 2.5, "N126": -1.24}, "homo_lumo_gap_eV": {"r²SCAN+rVV10": 4.31, "HSE06-D3(BJ)": 4.84}}, {"state": "the path's start", "is": "a minimum", "energy_eV": -1.6, "lengths_Å": {"H98–N126": 2.01, "Ta109–O101": 2.16, "O89–H98": 0.98, "H104–O89": 2.08, "Ta109–N126": 2.16, "O101–H104": 0.97}, "bonded_neighbours_Å": {"O89": "H98 0.98, La75 2.44, La80 2.59, La77 2.65", "H98": "O89 0.98", "O101": "H104 0.97, Ta109 2.16, La78 2.83, La80 2.85", "H104": "O101 0.97", "Ta109": "N114 1.80, N156 2.04, N141 2.07, N126 2.16, O101 2.16", "N126": "C125 1.47, C127 1.47, Ta109 2.16"}, "bader_charges_e": {"O89": -1.34, "H98": 0.57, "O101": -1.3, "H104": 0.56, "Ta109": 2.61, "N126": -1.2, "sum over the atoms from the gas": -0.09}, "gap_eV": {"r²SCAN+rVV10": 3.54, "HSE06-D3(BJ)": 4.1}, "dipole_e_Å": 0.56}, {"state": "the saddle", "is": "a saddle", "energy_eV": -1.28, "lengths_Å": {"H98–N126": 1.26, "Ta109–O101": 2.08, "O89–H98": 1.28, "H104–O89": 1.69, "Ta109–N126": 2.29, "O101–H104": 1.0}, "angles_deg": {"O89–H98–N126": 170, "Ta109–N126–H98": 112, "N126–Ta109–O101": 78, "H104–O101–Ta109": 105}, "imaginary_wavenumber_per_cm": 978, "bonded_neighbours_Å": {"O89": "La75 2.36, La80 2.57, La77 2.93", "H98": "N126 1.26", "O101": "H104 1.00, Ta109 2.08, La78 2.84, La80 2.87", "H104": "O101 1.00, La80 2.56", "Ta109": "N114 1.80, N156 2.04, N141 2.05, N126 2.29, O101 2.08", "N126": "H98 1.26, C127 1.48, C125 1.48, Ta109 2.29"}, "bader_charges_e": {"O89": -1.36, "H98": 0.53, "O101": -1.32, "H104": 0.58, "Ta109": 2.62, "N126": -1.18}, "gap_eV": {"r²SCAN+rVV10": 3.59, "HSE06-D3(BJ)": 4.16}, "dipole_e_Å": 0.69}, {"state": "the path's end", "is": "a minimum", "energy_eV": -1.45, "lengths_Å": {"H98–N126": 1.04, "Ta109–O101": 2.03, "O89–H98": 1.85, "H104–O89": 1.6, "Ta109–N126": 2.37, "O101–H104": 1.02}, "bonded_neighbours_Å": {"O89": "La75 2.34, La80 2.52, La77 2.75", "H98": "N126 1.04", "O101": "H104 1.02, Ta109 2.03, La80 2.87", "H104": "O101 1.02, La80 2.54", "Ta109": "N114 1.80, N156 2.04, N141 2.04, N126 2.37, O101 2.03", "N126": "H98 1.04, C127 1.48, C125 1.49, Ta109 2.37"}, "bader_charges_e": {"O89": -1.37, "H98": 0.44, "O101": -1.33, "H104": 0.6, "Ta109": 2.62, "N126": -1.13}, "gap_eV": {"r²SCAN+rVV10": 3.65, "HSE06-D3(BJ)": 4.21}, "dipole_e_Å": 0.81, "other_bonds_since_the_reactants": "La78–O101 parted"}, {"state": "the surface after the step", "is": "a minimum", "lengths_Å": {"Ta109–O101": 1.86, "H104–O89": 0.96, "O101–H104": 2.75}, "stiff_vibrations_per_cm": [3775], "bonded_neighbours_Å": {"O89": "H104 0.96, La75 2.45, La77 2.53, La80 2.64", "O101": "Ta109 1.86, La78 2.59, La80 2.63", "H104": "O89 0.96", "Ta109": "N114 1.81, N141 2.01, N156 2.01, O101 1.86"}, "bader_charges_e": {"O89": -1.31, "O101": -1.27, "H104": 0.55, "Ta109": 2.58}, "gap_eV": {"r²SCAN+rVV10": 3.66, "HSE06-D3(BJ)": 4.29}, "band_edges_from_the_vacuum_eV": {"r²SCAN+rVV10": {"highest_filled": -4.45, "lowest_empty": -0.78}, "HSE06-D3(BJ)": {"highest_filled": -5.07, "lowest_empty": -0.78}}, "dipole_e_Å": 0.79}, {"state": "the leaving gas", "is": "a molecule of C₄H₁₁N", "lengths_Å": {"H98–N126": 1.02}, "bonded_neighbours_Å": {"H98": "N126 1.02", "N126": "H98 1.02, C127 1.45, C125 1.45"}, "bader_charges_e": {"H98": 0.33, "N126": -1.04}, "homo_lumo_gap_eV": {"r²SCAN+rVV10": 5.15, "HSE06-D3(BJ)": 5.58}}]}, "structures": {"about": "Positions in Å of the reacting groups and the atoms that hold them, with the vacuum along +z. The slab is periodic in its plane, so two bonded atoms may be printed a cell apart. The minima and saddles are r²SCAN+rVV10's.", "the path's start": "La75 -3.95 11.55 15.68; La77 -5.86 7.83 15.74; La78 -0.05 11.00 15.78; La80 -2.01 7.96 15.97; O89 -4.00 9.39 16.81; H98 -4.07 9.60 17.76; O101 -1.35 9.84 18.02; H104 -2.28 10.00 17.80; Ta109 -1.46 10.72 19.99; C110 0.06 14.41 18.93; C111 -0.84 13.87 20.05; C112 -0.06 13.99 21.37; C113 -2.10 14.74 20.13; N114 -1.21 12.49 19.80; H115 1.07 13.99 19.01; H116 0.15 15.50 19.00; H117 -0.32 14.15 17.94; H118 0.25 15.03 21.52; H119 0.84 13.37 21.34; H120 -0.67 13.68 22.21; H121 -2.62 14.79 19.18; H122 -1.83 15.77 20.42; H123 -2.79 14.36 20.89; C124 -5.72 11.54 19.19; C125 -4.50 11.29 20.08; N126 -3.54 10.31 19.56; C127 -3.83 8.96 20.08; C128 -5.22 8.39 19.82; H129 -6.25 10.62 18.96; H130 -5.43 12.01 18.25; H131 -6.41 12.23 19.68; H132 -4.84 10.99 21.08; H133 -3.98 12.25 20.22; H134 -3.68 8.93 21.17; H135 -3.08 8.28 19.65; H136 -5.98 8.94 20.37; H137 -5.26 7.35 20.17; H138 -5.50 8.40 18.76; C139 1.84 7.78 19.85; C140 0.50 8.34 20.34; N141 0.36 9.78 20.29; C142 1.35 10.49 21.11; C143 2.43 11.21 20.30; H144 1.81 6.69 19.85; H145 2.65 8.09 20.51; H146 2.06 8.13 18.85; H147 0.36 7.97 21.38; H148 -0.32 7.90 19.76; H149 0.85 11.21 21.75; H150 1.84 9.77 21.79; H151 1.96 11.95 19.65; H152 3.13 11.73 20.96; H153 2.99 10.52 19.67; C154 -0.68 9.39 23.82; C155 -1.73 9.37 22.71; N156 -1.88 10.63 21.99; C157 -2.36 11.71 22.84; C158 -3.56 11.39 23.72; H159 -0.61 8.40 24.28; H160 -0.93 10.10 24.60; H161 0.30 9.65 23.42; H162 -2.69 9.05 23.15; H163 -1.47 8.58 21.99; H164 -1.55 12.07 23.49; H165 -2.61 12.55 22.19; H166 -3.92 12.31 24.20; H167 -4.38 10.97 23.14; H168 -3.32 10.69 24.52", "the saddle": "La75 -3.99 11.43 15.65; La77 -5.83 7.85 15.75; La78 -0.04 10.99 15.77; La80 -2.02 7.98 15.95; O89 -3.78 9.52 17.01; H98 -3.82 9.91 18.23; O101 -1.33 9.84 18.03; H104 -2.26 9.87 17.66; Ta109 -1.48 10.62 19.95; C110 0.01 14.35 19.00; C111 -0.91 13.79 20.10; C112 -0.17 13.91 21.44; C113 -2.18 14.64 20.16; N114 -1.25 12.40 19.84; H115 1.01 13.93 19.09; H116 0.09 15.43 19.08; H117 -0.36 14.09 18.01; H118 0.10 14.96 21.62; H119 0.75 13.32 21.42; H120 -0.79 13.56 22.26; H121 -2.67 14.70 19.19; H122 -1.93 15.66 20.47; H123 -2.89 14.24 20.89; C124 -5.78 11.51 19.05; C125 -4.57 11.24 19.93; N126 -3.67 10.17 19.45; C127 -4.01 8.87 20.06; C128 -5.42 8.36 19.79; H129 -6.35 10.61 18.82; H130 -5.50 11.98 18.10; H131 -6.45 12.23 19.54; H132 -4.91 10.99 20.95; H133 -4.00 12.16 20.04; H134 -3.86 8.92 21.14; H135 -3.27 8.14 19.68; H136 -6.16 8.95 20.32; H137 -5.51 7.33 20.14; H138 -5.66 8.39 18.72; C139 1.86 7.81 19.85; C140 0.51 8.34 20.33; N141 0.35 9.79 20.32; C142 1.33 10.48 21.16; C143 2.41 11.22 20.37; H144 1.84 6.72 19.81; H145 2.66 8.11 20.52; H146 2.09 8.19 18.85; H147 0.36 7.94 21.35; H148 -0.30 7.92 19.73; H149 0.81 11.19 21.81; H150 1.82 9.76 21.83; H151 1.94 11.97 19.72; H152 3.09 11.74 21.05; H153 2.98 10.54 19.74; C154 -0.84 9.17 23.70; C155 -1.88 9.17 22.58; N156 -2.04 10.45 21.91; C157 -2.54 11.51 22.78; C158 -3.76 11.15 23.63; H159 -0.74 8.16 24.13; H160 -1.12 9.84 24.51; H161 0.14 9.48 23.33; H162 -2.83 8.83 23.00; H163 -1.60 8.41 21.84; H164 -1.74 11.85 23.47; H165 -2.78 12.36 22.15; H166 -4.13 12.04 24.13; H167 -4.56 10.74 23.02; H168 -3.52 10.41 24.40", "the path's end": "La75 -4.00 11.38 15.68; La77 -5.83 7.86 15.75; La78 -0.03 11.00 15.72; La80 -2.00 7.98 15.91; O89 -3.85 9.38 16.90; H98 -4.02 10.14 18.58; O101 -1.60 9.70 18.18; H104 -2.52 9.67 17.74; Ta109 -1.58 10.54 20.03; C110 -0.05 14.24 19.11; C111 -0.98 13.70 20.20; C112 -0.26 13.83 21.55; C113 -2.24 14.57 20.24; N114 -1.33 12.31 19.96; H115 0.94 13.78 19.20; H116 0.08 15.32 19.18; H117 -0.42 14.00 18.11; H118 0.01 14.87 21.73; H119 0.66 13.24 21.54; H120 -0.89 13.48 22.36; H121 -2.73 14.63 19.26; H122 -1.98 15.59 20.54; H123 -2.96 14.18 20.96; C124 -5.93 11.68 19.21; C125 -4.76 11.34 20.12; N126 -3.90 10.24 19.61; C127 -4.29 8.91 20.14; C128 -5.71 8.46 19.82; H129 -6.57 10.82 19.01; H130 -5.59 12.09 18.25; H131 -6.54 12.46 19.67; H132 -5.11 11.05 21.11; H133 -4.14 12.22 20.25; H134 -4.14 8.93 21.22; H135 -3.58 8.18 19.72; H136 -6.45 9.05 20.37; H137 -5.83 7.42 20.11; H138 -5.92 8.55 18.75; C139 1.79 7.77 19.87; C140 0.43 8.28 20.35; N141 0.26 9.73 20.38; C142 1.24 10.40 21.23; C143 2.33 11.13 20.45; H144 1.78 6.69 19.79; H145 2.58 8.05 20.58; H146 2.04 8.20 18.90; H147 0.27 7.85 21.36; H148 -0.37 7.87 19.72; H149 0.72 11.12 21.88; H150 1.71 9.67 21.90; H151 1.89 11.88 19.80; H152 3.03 11.63 21.13; H153 2.90 10.44 19.82; C154 -0.98 8.90 23.68; C155 -2.03 8.98 22.57; N156 -2.17 10.29 21.97; C157 -2.62 11.32 22.90; C158 -3.84 10.96 23.75; H159 -0.88 7.87 24.04; H160 -1.25 9.53 24.53; H161 -0.01 9.24 23.31; H162 -2.99 8.62 22.99; H163 -1.78 8.25 21.79; H164 -1.81 11.61 23.58; H165 -2.85 12.22 22.31; H166 -4.17 11.84 24.30; H167 -4.67 10.60 23.14; H168 -3.61 10.18 24.48"}, "notes_on_the_results": {"doubts": ["What leaves is still bonded at the path's end (Ta109–N126), yet its leaving costs little or nothing. The surface's rearrangement afterwards probably hides that cost, so the desorption energy and the largest rise may be far too low.", "In the saddle the molecule comes within 2.4 Å of its periodic image, so the values are those of a crowded layer."]}, "run_times": ["search for the step's paths with the learned potential PET-MAD and D3(BJ) (168 atoms): 11,825 s on 16 vCPUs (AMD EPYC).", "first guesses at the step's saddles with the learned potential PET-MAD and D3(BJ) (168 atoms): 1,038 s on 16 vCPUs (AMD EPYC).", "searches for saddles and their ends with a learned potential, and not DFT, 3 runs (168 atoms): 34 to 527 s each on one shared H100.", "turning groups about their bonds, with no energies: 5 s on 4 vCPUs (AMD EPYC).", "relaxations with a learned potential, and not DFT, 2 runs (152 to 168 atoms): 35 to 82 s each on one shared H100.", "checks of the proposed structures with the learned potential PET-MAD and D3(BJ), 2 runs (168 atoms): 152 to 3,788 s each on 8 vCPUs (AMD EPYC, Intel Xeon).", "r²SCAN+rVV10 relaxation in our DFT code, with the learned potential PET-MAD choosing the steps, 10 runs (108 to 168 atoms): 124 to 440 s each on 16 vCPUs (AMD EPYC, Intel Xeon).", "r²SCAN+rVV10 single point in our DFT code, with a search for lower electronic states, 13 runs (108 to 168 atoms): 92 to 303 s each on 16 vCPUs (AMD EPYC, Intel Xeon).", "r²SCAN+rVV10 relaxation of a molecule in our DFT code, with the learned potential PET-MAD choosing the steps (60 atoms): 102 s on 16 vCPUs (AMD EPYC).", "r²SCAN+rVV10 single point of a molecule in our DFT code, with a search for lower electronic states (60 atoms): 69 s on 16 vCPUs (AMD EPYC).", "r²SCAN+rVV10 search for saddles and their ends in our DFT code, with the learned potential PET-MAD choosing the steps (168 atoms): 3,145 s on 16 vCPUs (Intel Xeon).", "search for the lowest product with the learned potential PET-MAD and D3(BJ) (168 atoms): 784 s on 16 vCPUs (AMD EPYC).", "r²SCAN+rVV10 relaxation of a molecule in our DFT code, with the learned potential PET-MAD choosing the steps, 2 runs (16 atoms): 45 to 51 s each on 8 vCPUs (AMD EPYC, Intel Xeon).", "r²SCAN+rVV10 single point of a molecule in our DFT code, with a search for lower electronic states, 2 runs (16 atoms): 42 to 56 s each on 8 vCPUs (AMD EPYC, AMD EPYC 9755).", "rev-vdW-DF2 single point in our DFT code, with a search for lower electronic states, 2 runs (108 to 152 atoms): 62 to 290 s each on 16 vCPUs (AMD EPYC, Intel Xeon).", "RPBE single point in our DFT code, with a search for lower electronic states, 2 runs (108 to 152 atoms): 112 to 126 s each on 16 vCPUs (Intel Xeon).", "HSE06-D3(BJ) single point in our DFT code, with a search for lower electronic states (152 atoms): 18 s on one H100.", "ωB97M-V single point in our DFT code, with a search for lower electronic states (152 atoms): 47 s on one H100.", "rev-vdW-DF2 single point of a molecule in our DFT code, with a search for lower electronic states (60 atoms): 58 s on 16 vCPUs (AMD EPYC).", "RPBE single point of a molecule in our DFT code, with a search for lower electronic states (60 atoms): 29 s on 16 vCPUs (AMD EPYC).", "HSE06-D3(BJ) single point of a molecule in our DFT code, with a search for lower electronic states (60 atoms): 14 s on one H200.", "ωB97M-V single point of a molecule in our DFT code, with a search for lower electronic states (60 atoms): 56 s on one H200.", "rev-vdW-DF2 single point of a molecule in our DFT code, with a search for lower electronic states (16 atoms): 106 s on 8 vCPUs (Intel Xeon).", "RPBE single point of a molecule in our DFT code, with a search for lower electronic states (16 atoms): 57 s on 8 vCPUs (Intel Xeon).", "HSE06-D3(BJ) single point of a molecule in our DFT code, with a search for lower electronic states (16 atoms): 146 s on 8 vCPUs (Intel Xeon).", "ωB97M-V single point of a molecule in our DFT code, with a search for lower electronic states (16 atoms): 99 s on 8 vCPUs (AMD EPYC 9755).", "HSE06-D3(BJ) single point in our DFT code, with a search for lower electronic states (108 atoms): 346 s on 16 vCPUs (AMD EPYC).", "ωB97M-V single point in our DFT code, with a search for lower electronic states (108 atoms): 1,806 s on 16 vCPUs (Intel Xeon).", "rev-vdW-DF2 single points on 4 structures in our DFT code, with a search for lower electronic states (168 atoms): 489 s on 16 vCPUs (AMD EPYC).", "RPBE single points on 4 structures in our DFT code, with a search for lower electronic states (168 atoms): 706 s on 16 vCPUs (Intel Xeon).", "HSE06-D3(BJ) single points on 4 structures in our DFT code, with a search for lower electronic states (168 atoms): 66 s on one H100.", "ωB97M-V single points on 4 structures in our DFT code, with a search for lower electronic states (168 atoms): 184 s on one H100.", "r²SCAN+rVV10 force constants by finite differences in our DFT code, 6 runs (60 to 168 atoms): 590 to 2,331 s each on 16 vCPUs (AMD EPYC, AMD EPYC 9755, Intel Xeon).", "r²SCAN+rVV10 force constants by finite differences in our DFT code (16 atoms): 251 s on 8 vCPUs (AMD EPYC 9755)."]}